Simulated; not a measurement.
{"formula": "La6AlSi2", "space_group": "Immm", "property": "relaxed structure and formation energy", "method": {"name": "r²SCAN", "program": "dft", "known_error": "On alloys and other crystals with few anions or none in our tests, it missed measured formation enthalpies by 0.05 eV per atom and volumes by 1.5% on average. Its competing phases and elements may have used any of our builds. Put on one zero, their energies agreed within 0.13 meV per atom in nine of ten, but about one magnetic run in fifty ended in another state."}, "notes": ["A learned potential took the relaxation's first steps, and DFT finished it. No distortion of lower symmetry was looked for, except any that an order of spins or orbitals brings, so the crystal may be unstable against one.", "The hull is built from a list of measured and predicted phases of these elements, in the same method. Most of those were relaxed by a learned potential and then loosely by DFT, which in a few left the potential's cell as it was.", "The states at the Fermi level are averaged over about 0.1 eV.", "A label such as La1 counts that element's sites, in the structure's order.", "The formation energy is relative to double hcp La, fcc Al and diamond Si.", "Our list of phases has no other structure of this formula, so none was compared."], "structure": {"cell": {"a": 9.986, "b": 10.416, "c": 10.643}, "sites": [["La", "8l", 0, 0.2012, 0.2436], ["La", "8m", 0.2892, 0, 0.3223], ["La", "8n", 0.268, 0.1792, 0], ["Al", "2a", 0, 0, 0], ["Al", "2c", 0.5, 0.5, 0], ["Si", "4g", 0, 0.3777, 0], ["Si", "4j", 0.5, 0, 0.1112]], "relaxed_in": "r²SCAN", "before_relaxation": {"source": "a calculated one from the Alexandria database", "space_group": "Immm", "cell": {"a": 9.979, "b": 10.34, "c": 10.578}, "sites": [["La", "8l", 0, 0.2019, 0.2456], ["La", "8m", 0.2898, 0, 0.3228], ["La", "8n", 0.2695, 0.18, 0], ["Al", "2a", 0, 0, 0], ["Al", "2c", 0.5, 0.5, 0], ["Si", "4g", 0, 0.3749, 0], ["Si", "4j", 0.5, 0, 0.1122]]}}, "values": {"formation_energy_eV_per_atom": -0.494, "energy_above_hull_meV_per_atom": 20, "cohesive_energy_eV_per_atom": 4.55, "band_gap_eV": 0.0, "states_at_fermi_level_per_eV_per_atom": 0.8, "unenhanced_sommerfeld_coefficient_mJ_per_K2_per_mol_of_atoms": 1.88, "density_g_per_cm3": 5.5, "volume_Å3_per_atom": 30.75, "magnetic_order": "none", "dimensions_of_bonding": 3, "is_polar": false, "nearest_neighbours_Å": {"Si–Si": 2.37, "La–Si": 3.08, "La–Al": 3.26}, "neighbours": {"La1": "2 Si at 3.18 and 3.47 Å, 2 Al at 3.33 and 3.44 Å and 8 La at 3.67 to 3.82 Å", "La2": "3 Si (1 at 3.08 and 2 at 3.10 Å), 1 Al at 3.45 Å and 9 La at 3.67 to 3.91 Å", "La3": "3 Si (2 at 3.20 and 1 at 3.38 Å), 2 Al at 3.26 and 4.07 Å and 9 La at 3.73 to 3.91 Å", "Al1": "8 La (4 at 3.26 and 4 at 3.33 Å) [cube]", "Al2": "12 La (4 at 3.44, 4 at 3.45 and 4 at 4.07 Å) [distorted icosahedron]", "Si1 and Si2": "1 Si at 2.37 to 2.55 Å and 8 La at 3.08 to 3.47 Å"}, "shortest_distances_of_other_pairs_Å": {"Al–Si": 3.93}, "lowest_mixture_of_other_formulas": [{"formula": "La5Si3", "space_group": "I4/mcm", "share_of_atoms": 0.593, "formation_energy_eV_per_atom": -0.676, "structure_is_from": "the Materials Project"}, {"formula": "La3Al", "space_group": "P6_3/mmc", "share_of_atoms": 0.37, "formation_energy_eV_per_atom": -0.259, "structure_is_from": "the Materials Project"}, {"formula": "LaAl", "space_group": "Cmcm", "share_of_atoms": 0.037, "formation_energy_eV_per_atom": -0.466, "structure_is_from": "the Materials Project"}], "energy_above_that_mixture_meV_per_atom": 20}, "notes_on_the_results": {"notes": ["No lower state came from starting with parallel or opposed spins. The first, coarse run had moments, which died in the relaxation."]}, "run_times": {"relaxation_and_ground_state": ["The learned potential PET-MAD, first guess at the structure, which DFT may not use (18 atoms): 17 s on 4 vCPUs (AMD EPYC).", "r²SCAN single point, 2 runs (18 atoms): 16 s (72 k-points, light settings) and 64 s (16 k-points, spin-polarised) on 4 vCPUs (AMD EPYC).", "r²SCAN single point, 10 runs: from 15 s to 47 s (both of those: 18 atoms, 72 k-points, spin-polarised, light settings) on 16 vCPUs (AMD EPYC), summing to 4.7 min.", "r²SCAN relaxation, 2 runs (18 atoms, 72 k-points, spin-polarised, 8 steps): 84 s to 1.9 min each on 16 vCPUs (AMD EPYC).", "r²SCAN single point with band energies (18 atoms, 96 k-points, bands at 107 k-points): 43 s on 16 vCPUs (AMD EPYC).", "Together these used 2.4 vCPU-hours."]}}